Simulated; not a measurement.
{"formula": "Li2SrSiSe4", "space_group": "I-42m", "property": "band gap", "method": {"name": "HSE06, without phonons or spin–orbit coupling, but for the values that name the coupling", "program": "dft", "known_error": "In our tests on 150 semiconductors to which it gave 1 to 4 eV, HSE06 missed the measured gap by 0.3 eV on average, and was up to about 1 eV too narrow in ionic ones."}, "notes": ["Coordinates of k are in the reciprocal axes of the conventional cell."], "structure": {"cell": {"a": 6.855, "c": 8.077}, "sites": [["Li", "4d", 0, 0.5, 0.25], ["Sr", "2a", 0, 0, 0], ["Si", "2b", 0, 0, 0.5], ["Se", "8i", 0.1929, 0.1929, 0.3394]], "relaxed_in": "r²SCAN", "starting_structure": "a calculated one, made by putting other elements into a structure from the Materials Project or the Crystallography Open Database and relaxing it with the learned potential PET-OMat"}, "values": {"band_gap_eV": 2.84, "gap_type": "direct", "valence_top_at": "zone-boundary point k = (0, 0, 1)", "conduction_bottom_at": "zone-boundary point k = (0, 0, 1)", "least_direct_gap_eV": 2.84, "band_gap_with_spin_orbit_eV": 2.83}, "ground_state": {"method": "r²SCAN", "program": "dft", "energy_above_hull_meV_per_atom": 0, "band_gap_eV": 2.38, "magnetic_order": "none"}, "notes_on_the_results": {"notes": ["The gap with spin–orbit coupling is HSE06's, less the 0.01 eV that the coupling takes from the gap in r²SCAN on this structure."]}, "run_times": {"this_property": ["HSE06 single point with band energies (8 atoms, 75 k-points, bands at 1 k-point): 27 s on 16 vCPUs (AMD EPYC).", "r²SCAN+SOC single point with band energies (8 atoms, 75 k-points, with a search for the band edges over many further k-points): 17 s on 16 vCPUs (AMD EPYC).", "Together these used 12 vCPU-minutes.", "Of these, the runs added for a study of the band edges with spin–orbit coupling (methods run: r²SCAN+SOC) used 4.5 vCPU-minutes.", "A calculation may also rest on runs that weren't added for it."]}}